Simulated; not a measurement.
{"formula": "BaCaSb", "space_group": "P4/nmm", "property": "magnetic ground state among collinear orders", "method": {"name": "r²SCAN+rVV10", "program": "dft", "known_error": "On metals with no moment on V to Ni or in an f shell in our tests, it told rightly whether a magnet has a net moment or is an antiferromagnet in 4 of 7, gave moments to 7 of 18 that have no magnetic order, and made weak magnets' moments several times too large. Its competing phases and elements may have used any of our builds. Put on one zero, their energies agreed within 0.13 meV per atom in nine of ten, but about one magnetic run in fifty ended in another state."}, "notes": ["The moments are spins alone, and a site's is that within a sphere whose radius is about 0.4 of its atom's shortest bond.", "The values with spin–orbit coupling rest on a further run, with no atom moved and the spins started along c. All the others leave it out.", "The polarisation is averaged over about 0.1 eV."], "caution": "Some of these results are doubtful; see the notes after them.", "values": {"magnetic_order": "ferromagnetic", "kind_of_order_is_decided_in_this_method": false, "net_moment_μB_per_formula_unit": 0.98, "magnetisation_T": 0.1, "site_moments_μB": {"Ba": 0.16, "Ca": 0.2}, "spin_polarisation_at_fermi_level_percent": 84, "with_spin_orbit": {"sizes_of_spin_moments_μB": {"Ba": 0.15, "Ca": 0.2}, "net_spin_moment_μB_per_formula_unit": 0.97}, "without_it_on_the_same_k_points": {"sizes_of_spin_moments_μB": {"Ba": 0.16, "Ca": 0.2}, "net_spin_moment_μB_per_formula_unit": 0.97}, "list_of_orders": [{"order": "parallel spins", "energy_meV_per_magnetic_atom": 0}, {"order": "spins opposed in all of the Ba–Ba pairs at 4.35 Å (0.1 μB on Ba)", "energy_meV_per_magnetic_atom": 3.3}, {"order": "no moments", "energy_meV_per_magnetic_atom": 104}]}, "structure": {"origin_choice": 2, "cell": {"a": 4.931, "c": 9.103}, "sites": [["Ba", "2c", 0.25, 0.25, 0.356], ["Ca", "2a", 0.75, 0.25, 0], ["Sb", "2c", 0.25, 0.25, 0.76]], "relaxed_in": "r²SCAN+rVV10", "starting_structure": "a calculated one from the Alexandria database"}, "ground_state": {"method": "r²SCAN+rVV10", "program": "dft", "energy_above_hull_meV_per_atom": 71}, "notes_on_the_results": {"notes": ["By their coarse meshes of k-points, the list's energies can be several meV off.", "The crystal lies 71 meV per atom above another structure of this formula, one from our own calculations in space group I4/mmm.", "The magnetic order is undecided, since the lowest states are too close to rank with confidence. One of them has opposed spins and no net moment, and the values are for another. DFT often gives a metal weak moments that the real one lacks, so this one's may not be real.", "This is the lowest state found from 14 collinear starts. The list's distances and energies, per Ba or Ca atom, are from rougher runs with fewer k-points, on the structure relaxed from parallel spins. With the two compared states relaxed and with the full k-points, the best other state lies 3.9 meV per Ba or Ca atom higher.", "It isn't a half-metal: the minority spin has a gap of 1.20 eV, but the Fermi level lies 0.22 eV above it."]}}